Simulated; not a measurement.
{"formula": "(NH4)2MnCl6", "space_group": "I4/m", "property": "band gap", "method": {"name": "HSE06, without phonons or spin–orbit coupling", "program": "dft", "known_error": "In our tests on 44 magnetic insulators of 3d metals, HSE06 missed the measured gap, mostly an edge of absorption, by 0.7 eV on average, and was usually too wide."}, "notes": ["Whether the gap is direct is judged in the zone of the magnetic cell, which is twice as large as the crystal's primitive cell and folds its bands.", "The remaining notes are on the crystal's structure and ground state.", "r²SCAN+U+rVV10 can choose the wrong magnetic order, or give one to a crystal that really has none."], "structure": {"cell": {"a": 6.919, "c": 9.47}, "sites": [["N", "4d", 0, 0.5, 0.25], ["H", "16i", 0.0929, 0.4227, 0.1871], ["Mn", "2a", 0, 0, 0], ["Cl", "4e", 0, 0, 0.2404], ["Cl", "8h", 0.2318, 0.2378, 0]], "relaxed_in": "r²SCAN+U+rVV10 (U = 1.7 eV on Mn)", "starting_structure": "a calculated one, made by putting other elements into a structure from the Materials Project or the Crystallography Open Database and relaxing it with the learned potential PET-OMat"}, "values": {"band_gap_eV": 1.9, "gap_type": "indirect, but nearly direct", "least_direct_gap_eV": 1.92, "sizes_of_the_largest_moments_within_atomic_spheres_μB": {"Mn": 3.17}}, "ground_state": {"method": "r²SCAN+U+rVV10", "program": "dft", "energy_above_hull_meV_per_atom": 0, "band_gap_eV": 0.98, "magnetic_order": "antiferromagnetic"}, "run_times": {"this_property": ["HSE06 single point with band energies (34 atoms, 3×3×3 k-mesh, bands at 5 k-points, spin-polarised): 60 s on 16 vCPUs (Intel Xeon)."]}}